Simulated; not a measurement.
{"formula": "MnPdS4", "space_group": "Imma", "property": "magnetic ground state among collinear orders", "method": {"name": "r²SCAN", "program": "dft", "known_error": "On insulators without a U in our tests, it told rightly whether a magnet has a net moment or is an antiferromagnet in 124 of 135, missed measured ordered moments by 0.4 μB on average, and gave an order to 9 of 22 that really have none. Its competing phases and elements may have used any of our builds. Put on one zero, their energies agreed within 0.13 meV per atom in nine of ten, but about one magnetic run in fifty ended in another state."}, "notes": ["The moments are spins alone, and a site's is that within a sphere whose radius is about 0.4 of its atom's shortest bond.", "A label such as S1 counts that element's sites, in the structure's order."], "caution": "Some of these results are doubtful; see the notes after them.", "values": {"magnetic_order": "antiferromagnetic", "kind_of_order_is_decided_in_this_method": true, "net_moment_μB_per_formula_unit": 0.0, "site_moments_μB": {"Mn": [2.98, -2.98], "S1": [0.09, -0.09], "S2": [0.09, -0.09]}, "list_of_orders": [{"order": "the ground state's order (spins opposed in none of the Mn–Mn pairs at 3.38 Å, all at 6.01 Å and none at 7.08 Å)", "energy_meV_per_magnetic_atom": -26}, {"order": "spins opposed in none of the Mn–Mn pairs at 3.38 Å, half at 6.01 Å and all at 7.08 Å", "energy_meV_per_magnetic_atom": -14.4}, {"order": "spins opposed in half of the Mn–Mn pairs at 3.38 Å, half at 6.01 Å and all at 7.08 Å", "energy_meV_per_magnetic_atom": -10.2}, {"order": "spins opposed in half of the Mn–Mn pairs at 3.38 Å, half at 6.01 Å and none at 7.08 Å", "energy_meV_per_magnetic_atom": -9.6}, {"order": "parallel spins", "energy_meV_per_magnetic_atom": 0}, {"order": "spins opposed in all of the Mn–Mn pairs at 3.38 Å, none at 6.01 Å and none at 7.08 Å", "energy_meV_per_magnetic_atom": 0.6}]}, "structure": {"cell": {"a": 6.765, "b": 7.076, "c": 9.72}, "sites": [["Mn", "4c", 0.25, 0.25, 0.25], ["Pd", "4a", 0, 0, 0], ["S", "8h", 0, 0.0206, 0.2462], ["S", "8i", 0.2374, 0.25, 0.0093]], "relaxed_in": "r²SCAN", "starting_structure": "a calculated one from the Alexandria database"}, "ground_state": {"method": "r²SCAN", "program": "dft", "energy_above_hull_meV_per_atom": 65}, "notes_on_the_results": {"notes": ["By their coarse meshes of k-points, the list's energies can be several meV off.", "Spins are parallel out to 3.38 Å, and opposed in all of the Mn–Mn pairs at 6.01 Å and in none at 6.76 Å. The spins form alternating (001) layers, 4.9 Å apart.", "This is the lowest state found from nine collinear starts. The list's distances and energies, per Mn, are from rougher runs with fewer k-points, on the structure relaxed from parallel spins. With the full k-points, and relaxed only where that promised a gain, this state lies 26 meV per Mn below parallel spins. Relaxing this order promised next to no gain, so its structure is the one to which the parallel start relaxed. The list leaves out further states, from +11.0 up. In the list, the state at 0 is a metal.", "Calculated moments can open a gap as narrow as this crystal's in one that is really a metal, as r²SCAN's do in TaSe₂, though a real gap may also be wider."]}}